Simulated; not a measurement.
{"material": "amorphous Zr₅₇Mg₂₉La₁₄ oxynitride with 50% N", "nominal_atomic_percent": {"La": 6.06, "Mg": 12.54, "N": 28.37, "O": 28.37, "Zr": 24.65}, "how_its_cells_were_made": "The learned potential PET-MAD-S 1.6 cooled 6 melts of about 99 atoms (starting temperature 3700 to 4100 K) at 82 to 260 K/ps, with its pressure corrected to DFT's, to 45% of their starting temperature, and then to 300 K in a few ps. VASP, in r²SCAN+rVV10 without spin, then relaxed each glass's atoms and volume at 0 K. Springs kept the hot anions from pairing. So fast a quench leaves more disorder than a real glass has, and the composition may really crystallise or unmix.", "cell": "Number 2 of 6. One cell's values scatter about the glass's.", "atoms_in_the_cell": {"La": 6, "Mg": 12, "N": 28, "O": 29, "Zr": 25}, "structure": {"method": "A learned potential's quench, last relaxed in r²SCAN+rVV10 by our DFT code.", "cubic_cell_side_angstrom": 11.24, "positions_angstrom": {"La": [[2.38, 10.35, 9.77], [8.18, 10.84, 6.13], [4.07, 5.75, 4.88], [2.14, 6.49, 9.3], [0.49, 8.06, 1.16], [2.25, 2.6, 10.56]], "Mg": [[4.67, 3.69, 7.86], [7.67, 7.61, 9.66], [0.09, 1.26, 1.47], [7.39, 2.66, 8.64], [3.1, 8.64, 3.71], [8.26, 7.8, 6.96], [10.93, 8.82, 8.73], [9.7, 1.58, 3.77], [7.03, 5.28, 7.43], [6.42, 8.09, 3.96], [10.25, 6.17, 8.24], [6.48, 1.65, 0.43]], "N": [[6.5, 10.06, 8.14], [9.03, 3.21, 9.66], [1.68, 10.55, 5.31], [9.37, 6.5, 10.27], [1.57, 9.64, 2.55], [10.55, 5.55, 4.11], [3.43, 8.18, 8.29], [0.1, 2.6, 3.09], [0.6, 7.35, 7.51], [0.84, 10.24, 7.94], [3.98, 10.5, 7.02], [0.76, 1.83, 8.66], [2.31, 7.54, 5.19], [8.34, 3.22, 4.16], [4.23, 10.37, 3.6], [6.46, 0.82, 4.89], [9.53, 8.26, 2.12], [9.11, 6.03, 6.53], [5.61, 3.75, 3.73], [2.28, 1.94, 6.18], [3.99, 7.15, 2.5], [7.5, 6.38, 3.13], [0.89, 5.61, 0.99], [2.77, 4.31, 3.21], [10.24, 0.24, 5.28], [9.16, 4.8, 1.35], [6.54, 6.68, 0.14], [3.87, 6.4, 11.06]], "O": [[0.29, 4.79, 8.95], [0.94, 8.5, 10.27], [7.79, 9.18, 11.04], [6.1, 4.3, 9.11], [5.46, 4.6, 6.36], [10.19, 11.19, 2.49], [3.8, 3.9, 0.66], [1.84, 4.76, 5.85], [1.77, 0.64, 0.58], [9.08, 0.58, 8.21], [6.69, 7.16, 8.0], [3.84, 9.66, 0.48], [3.81, 1.02, 9.67], [2.97, 1.61, 3.45], [6.77, 1.02, 9.83], [6.34, 3.58, 0.99], [11.03, 3.07, 6.13], [10.84, 8.32, 4.78], [7.92, 3.47, 6.85], [9.58, 11.21, 10.93], [8.02, 8.59, 5.2], [11.16, 2.69, 0.07], [7.57, 0.66, 1.73], [8.99, 8.9, 8.44], [5.71, 2.08, 7.36], [2.97, 4.07, 8.67], [5.21, 7.83, 5.47], [6.95, 9.49, 2.63], [4.89, 1.12, 1.63]], "Zr": [[1.32, 3.48, 7.53], [3.05, 10.92, 1.92], [7.42, 4.36, 2.69], [5.16, 0.44, 8.31], [10.94, 4.52, 2.38], [0.09, 10.09, 4.02], [3.43, 0.31, 5.3], [5.18, 8.58, 7.35], [6.03, 0.0, 3.08], [2.08, 8.95, 6.8], [2.86, 5.58, 1.56], [5.52, 4.98, 10.89], [9.46, 4.2, 5.64], [4.27, 2.95, 2.49], [10.11, 4.56, 10.62], [0.68, 6.54, 5.61], [6.52, 2.85, 5.38], [0.53, 0.59, 6.72], [1.64, 3.0, 4.42], [9.2, 7.24, 4.05], [8.02, 10.54, 9.47], [8.65, 10.19, 1.44], [10.2, 1.6, 9.7], [4.84, 7.87, 0.81], [8.45, 6.79, 0.96]]}}, "density": {"method": "The volume that VASP's r²SCAN+rVV10 gave after the learned potential's quench.", "known_error": "It was 4% from the measured density (root mean square) in 45 oxide glasses and dense films.", "g_per_cm3": 4.98}, "thermal_conductivity": {"method": "Calculated by the harmonic theory of Allen and Feldman, in r²SCAN+rVV10 without spin, by our plane-wave PAW DFT code. That relaxed the cell's atoms again at its volume, to 0.003 eV/Å, and found its force constants by perturbation theory, at 500 eV and Γ. They were interpolated to 4×4×4 wavevectors, with the long-ranged forces of the Born charges. A mode's diffusivity sums its couplings to the others by the heat flux, and we gave that sum's delta function a Gaussian's standard deviation of 1.1 meV, which is four spacings of the lower half of the modes. The modes have Bose–Einstein statistics, and the structure is frozen at every temperature. Anharmonicity, the long free paths of sound waves, any electrons' heat and a film's interfaces are left out.", "known_error": "It usually reads low, and it failed its check on films. For about 55 bulk oxide glasses at room temperature, it gave a median 0.8 of the measured value, and 0.65 to 1.1 for eight in ten. About a quarter of those were measured as diffusivities, which we multiplied by our own heat capacities. For 19 oxide and nitride films the median was 0.8 too, but that range was 0.5 to 1.6, and it predicted the changes between one laboratory's films no better than assuming none. In–Zn and In–Ga–Zn oxides read 0.45 to 0.75, and no oxide of Hf or Zr could be checked. Other temperatures are nearly unchecked, and the cold values can be much lower still, as Si₃N₄'s was at 100 K.", "at_300_k_w_per_m_k": 0.883, "along_x_y_and_z_at_300_k_w_per_m_k": [0.881, 0.913, 0.856], "by_temperature_w_per_m_k": {"100 K": 0.449, "150 K": 0.622, "200 K": 0.743, "250 K": 0.826, "300 K": 0.883, "400 K": 0.953, "500 K": 0.99, "600 K": 1.01}}, "dielectric_response": {"method": "Perturbation theory in r²SCAN+rVV10 by our DFT code, on a shifted 2×2×2 mesh, with the ions' part from the harmonic modes at Γ. One soft mode can dominate that part in a cell.", "known_error": "These weren't themselves checked against measurements. In 356 oxide cells both constants were a median 2% above those of a method in VASP, whose static constant erred by about 25% against measured oxides. That one was 1.6 to 1.8 times too high for five of nine films with much La or Zr, and only 0.4 to 0.6 of the four highest measured constants, those of Nb₂O₅, SrTa₂O₆, LaLuO₃ and a bismuth borate.", "electronic_dielectric_constant": 5.4, "static_dielectric_constant": 20.9, "mean_born_charges_e": {"La": 4.21, "Mg": 2.17, "N": -3.17, "O": -2.59, "Zr": 4.5}}, "notes_on_the_results": {"remarks": ["1 of the 6 melts showed Bragg peaks at first, and ended amorphous only when cooled again, faster."]}, "run_times": ["r²SCAN+rVV10 relaxation, perturbation theory with a field and Allen–Feldman sums in our DFT code (100 atoms): 663 s on 16 vCPUs (AMD EPYC)."]}